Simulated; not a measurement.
{"formula": "GdInO3", "space_group": "P6_3cm", "property": "surface energy and band edges", "of": {"face": "(1 1 -2 0)", "termination": "O, with 2 O at 0.08 Å, 3 In at 0.17 Å, 2 O at 0.26 Å, O at 0.35 Å and Gd6O6 at 1.23 Å beneath it as cut"}, "method": {"name": "r²SCAN on a slab, with HSE06 for the band edges that are marked so", "program": "dft", "known_error": "Magnets with a gap are untested, and on ten faces of other crystals ionisation energies were on average 0.8 eV too low in r²SCAN and 0.4 eV off in HSE06, and up to 1.7 and 1.1 too low."}, "notes": ["The slab was started in the crystal's magnetic order, and no other was tried at the face.", "The moments are sizes, for each element's outermost atoms, however deep those lie. Each is within a sphere whose radius is about 0.4 of its atom's shortest bond, so a change in that bond at the face changes the value by that alone.", "The cut breaks 8.8 Gd–O (2.31 to 2.42 Å) and 4.4 In–O (2.14 to 2.15 Å) bonds per nm², for the two new faces together.", "The slab's atoms weren't shaken in DFT, so any distortion that orders the orbitals at the face may have been missed. In our tests with a U on six faces whose ions have a choice of orbitals, shaking lowered two surface energies, by 12 and 23%.", "The slab is bare and stoichiometric. A learned potential (PET-OMat, with Tb for Gd) chose its cut and starting positions, from which r²SCAN relaxed it, with its middle held. A reconstruction may have been missed.", "The remaining notes are on the crystal's structure and ground state.", "The gap of an oxide of Zn, Cd, In or tetravalent Sn in r²SCAN is often half the real one.", "r²SCAN can choose the wrong magnetic order, or give one to a crystal that really has none."], "caution": "The crystal's structure or ground state is in some doubt; see the notes after the results.", "values": {"surface_energy_J_per_m2": 0.99, "ionisation_energy_eV": 5.89, "electron_affinity_eV": 3.48, "ionisation_energy_hse06_eV": 6.58, "electron_affinity_hse06_eV": 3.14, "gap_at_face_eV": 2.41, "tensile_surface_stress_averaged_over_directions_N_per_m": 1.0, "outer_atoms_move_out_from_slab_middle_A": {"O": -0.05}, "moment_within_spheres_of_topmost_atoms_μB": {"Gd": 6.85}, "their_moment_within_spheres_in_the_crystal_μB": {"Gd": 6.87}}, "structure": {"cell": {"a": 6.358, "c": 12.344}, "sites": [["Gd", "2a", 0, 0, 0], ["Gd", "4b", "1/3", "2/3", 0.0363], ["In", "6c", 0.3335, 0, 0.2708], ["O", "2a", 0, 0, 0.3], ["O", "4b", "1/3", "2/3", 0.2452], ["O", "6c", 0.3065, 0, 0.101], ["O", "6c", 0.3611, 0, 0.4392]], "relaxed_in": "r²SCAN", "starting_structure": "a measured one from the Crystallography Open Database", "slab": {"atoms": 180, "thickness_A": 19.1, "surface_cell": {"a": 11.01, "b": 12.34, "gamma": 90.0}}}, "ground_state": {"method": "r²SCAN", "program": "dft", "energy_above_hull_meV_per_atom": 0, "magnetic_order": "ferrimagnetic", "kind_of_order_is_decided_in_this_method": false}, "notes_on_the_results": {"notes": ["The remaining notes are on the crystal's structure and ground state.", "Learned potentials relaxed some other structures of this formula and put them higher, and DFT didn't calculate them, so one may still be lower.", "The magnetic order is undecided, since the lowest states are too close to rank with confidence.", "The gap depends on the order: in r²SCAN and on the same k-points, another state, with opposed spins and no net moment, has a gap that is 0.12 eV wider."]}, "run_times": {"this_property": ["The learned potential PET-OMat, first guess at the structure, which DFT may not use (30 atoms): 5 s on 4 vCPUs (AMD EPYC).", "The learned potential PET-OMat, screening and relaxations of candidate slabs, 6 runs: from 14 s (at most 96 atoms) to 6.9 min (at most 200 atoms, 8 faces) on 16 vCPUs, summing to 19 min.", "r²SCAN relaxation in a fixed cell, 6 runs (spin-polarised, cell with vacuum): from 1.8 min (60 atoms, 6 k-points, 6 steps) to 8.1 min (180 atoms, 4 k-points, 6 steps) on 16 vCPUs (AMD EPYC), summing to 30 min.", "r²SCAN single point, 12 runs (spin-polarised): from 61 s (60 atoms, 16 k-points, cell with vacuum) to 9.6 min (240 atoms, 4 k-points, cell with vacuum) on 16 vCPUs (AMD EPYC), summing to 41 min.", "r²SCAN single point, 5 runs (spin-polarised): from 38 s to 90 s (both of those: 30 atoms, 32 k-points) on 4 vCPUs (AMD EPYC), summing to 5.8 min.", "r²SCAN single point with band energies, 2 runs (spin-polarised, cell with vacuum): 5.0 min (90 atoms, 8 k-points, bands at 14 k-points) and 14 min (180 atoms, 4 k-points, bands at 12 k-points) on 16 vCPUs (AMD EPYC).", "r²SCAN single point with band energies (30 atoms, 32 k-points, bands at 1 k-point, spin-polarised): 37 s on 4 vCPUs (AMD EPYC).", "r²SCAN single point with band energies (240 atoms, 4 k-points, bands at 14 k-points, spin-polarised, cell with vacuum): 26 min on 32 vCPUs (Intel Xeon).", "HSE06 single point (30 atoms, 32 k-points, spin-polarised): 84 s on 16 vCPUs (AMD EPYC).", "HSE06 single point, 2 runs (spin-polarised, cell with vacuum): 59 min (150 atoms, 1 k-point) and 3.8 h (120 atoms, 2 k-points) on 32 vCPUs (Intel Xeon).", "HSE06 single point (60 atoms, 2 k-points, spin-polarised, cell with vacuum): 33 min on 16 vCPUs (AMD EPYC).", "Together these used 204 vCPU-hours.", "These runs were for 4 cuts of its faces together."]}}